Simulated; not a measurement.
{"formula": "Mo2SeS3", "space_group": "P3m1", "property": "quasiparticle band gap", "method": {"name": "G₀W₀ from r²SCAN, without phonons or spin–orbit coupling, but for the values that name the coupling", "program": "dft", "known_error": "In our tests on nine chalcogenides, nitrides and silicides of early transition metals, G₀W₀ from r²SCAN missed the measured gap by 0.15 eV on average, and was usually too wide."}, "notes": ["For the gap with spin–orbit coupling, each band edge is moved as the coupling moves it in r²SCAN.", "The DFT code gives the quasiparticle levels, and our own scripts extrapolate them in plane waves and k-points and interpolate them onto a denser mesh of k-points."], "structure": {"cell": {"a": 3.205, "c": 12.595}, "sites": [["Mo", "1a", 0, 0, 0], ["Mo", "1b", "1/3", "2/3", 0.4899], ["Se", "1a", 0, 0, 0.6252], ["S", "1a", 0, 0, 0.3682], ["S", "1b", "1/3", "2/3", 0.1228], ["S", "1b", "1/3", "2/3", 0.8773]], "relaxed_in": "r²SCAN+rVV10", "starting_structure": "a calculated one from the Materials Project"}, "values": {"band_gap_eV": 1.11, "gap_type": "indirect", "valence_top_at": "Γ", "conduction_bottom_at": "K", "least_direct_gap_eV": 1.55, "least_direct_gap_at": "K", "numerical_error_eV": 0.07, "quasiparticle_weight_at_valence_top": 0.75, "quasiparticle_weight_at_conduction_bottom": 0.74, "gap_between_the_same_states_in_r²SCAN_eV": 0.81, "gap_between_the_same_states_with_bare_exchange_eV": 5.5, "band_gap_with_spin_orbit_eV": 1.1, "least_direct_gap_with_spin_orbit_eV": 1.46}, "measured": ["Measured on Mo2SeS3 (alloy, P63/mmc): optical gap 1.79 eV (1 layer, photoluminescence)."], "ground_state": {"method": "r²SCAN+rVV10", "program": "dft", "energy_above_hull_meV_per_atom": 7, "band_gap_eV": 0.8, "magnetic_order": "none"}, "notes_on_the_results": {"notes": ["G₀W₀ starts from r²SCAN without rVV10, whose gap on this structure is 0.81 eV.", "On 144 k-points, with the screening and the empty bands cut off at 100 eV, G₀W₀'s gap is an unconverged 1.20 eV. Extrapolating the mesh, from 98 and 144 points, changes that by −0.06 eV. Extrapolating the basis, by runs with harder PAW files and cutoffs of up to 260 eV on a coarser mesh, and by a remainder that is fitted to higher cutoffs in small cells, changes it by −0.03 eV. The numerical error is about ±0.07 eV, mostly from the k-mesh.", "Spin–orbit coupling changes r²SCAN's gap by under 0.02 eV.", "The remaining notes are on the crystal's structure and ground state.", "An estimate puts this formula's other structure higher. It rests on a stored DFT result in the DFT code's r²SCAN, shifted by a fit to the scale of the DFT code's r²SCAN+rVV10. Only the shift depends on a structure that a learned potential relaxed."]}, "run_times": {"this_property": ["G₀W₀@r²SCAN quasiparticle energies with their ground state, 5 runs (6 atoms): from 8 s (9 k-points, 285 bands, 100 eV screening cutoff) to 52 s (9 k-points, 1,097 bands, 260 eV screening cutoff) on 4 vCPUs (AMD EPYC), summing to 2.1 min.", "G₀W₀@r²SCAN quasiparticle energies with their ground state (6 atoms, 144 k-points, 285 bands, 100 eV screening cutoff): 25 s on 16 vCPUs (AMD EPYC).", "r²SCAN+rVV10 single point with band energies, 2 runs (6 atoms, 225 k-points): 7 s (bands at 1 k-point) and 9 s (bands at 31 k-points) on 4 vCPUs (AMD EPYC).", "r²SCAN single point, 2 runs (6 atoms): 5 s (98 k-points) and 9 s (432 k-points) on 4 vCPUs (Intel Xeon).", "r²SCAN single point with band energies, 3 runs (6 atoms, 225 k-points): from 8 s (bands at 17 k-points) to 17 s (bands at 179 k-points) on 4 vCPUs, summing to 34 s.", "r²SCAN+SOC single point with band energies (6 atoms, 225 k-points, with a search for the band edges over many further k-points): 15 s on 16 vCPUs (AMD EPYC).", "Together these used 23 vCPU-minutes."]}}